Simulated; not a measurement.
{"material": "amorphous Hf₇₈Mg₂₂ oxide", "nominal_atomic_percent": {"Hf": 28.06, "Mg": 7.91, "O": 64.03}, "how_its_cells_were_made": "The learned potential PET-MAD-S 1.6 cooled 6 melts of about 100 atoms (starting temperature 4200 to 4400 K) at 93 to 280 K/ps, with its pressure corrected to DFT's, to 45% of their starting temperature, and then to 300 K in a few ps. VASP, in r²SCAN+rVV10 without spin, then relaxed each glass's atoms and volume at 0 K. Springs kept the hot anions from pairing. So fast a quench leaves more disorder than a real glass has, and the composition may really crystallise or unmix.", "cell": "Number 4 of 6. One cell's values scatter about the glass's.", "atoms_in_the_cell": {"Hf": 28, "Mg": 8, "O": 64}, "structure": {"method": "A learned potential's quench, last relaxed in r²SCAN+rVV10 by our DFT code.", "cubic_cell_side_angstrom": 10.621, "positions_angstrom": {"Hf": [[6.66, 3.81, 0.52], [8.84, 10.28, 0.62], [1.68, 6.57, 8.28], [3.03, 8.76, 2.62], [7.9, 0.23, 5.94], [0.77, 0.8, 6.06], [3.48, 1.23, 4.21], [6.95, 8.37, 8.12], [2.77, 2.39, 8.43], [10.27, 8.23, 6.34], [9.41, 2.23, 8.6], [1.84, 3.61, 3.13], [7.96, 5.23, 6.01], [0.33, 6.18, 3.83], [0.89, 10.01, 9.33], [5.95, 2.88, 7.71], [9.15, 5.56, 9.02], [4.87, 5.97, 2.26], [5.9, 3.59, 4.32], [4.78, 5.66, 8.93], [9.84, 4.51, 1.15], [0.33, 7.68, 0.92], [4.59, 10.57, 6.94], [0.38, 4.03, 6.18], [0.01, 10.0, 3.22], [6.27, 0.15, 3.28], [3.79, 1.18, 0.68], [5.89, 7.68, 4.66]], "Mg": [[8.93, 2.54, 3.29], [6.21, 0.52, 9.64], [3.65, 4.89, 5.87], [8.32, 7.6, 3.09], [3.42, 7.95, 6.26], [2.78, 4.59, 0.49], [3.74, 8.61, 9.71], [5.94, 8.71, 0.72]], "O": [[1.36, 9.51, 1.64], [4.05, 7.77, 1.27], [0.12, 6.07, 10.34], [9.17, 4.11, 7.37], [1.44, 4.65, 7.67], [3.85, 7.94, 4.25], [9.93, 10.3, 5.12], [4.65, 1.41, 8.41], [2.95, 5.88, 9.71], [1.77, 8.22, 9.78], [4.69, 10.14, 10.49], [1.79, 10.47, 4.27], [9.96, 0.75, 9.83], [0.56, 9.85, 7.41], [7.12, 9.33, 4.46], [5.09, 5.64, 4.36], [1.13, 3.91, 1.25], [5.56, 8.15, 6.55], [1.53, 7.54, 6.4], [3.62, 6.32, 7.3], [2.67, 1.91, 2.42], [7.03, 10.31, 1.54], [4.76, 10.43, 4.94], [0.81, 2.19, 7.68], [6.16, 4.37, 2.43], [9.99, 5.76, 5.62], [5.44, 7.53, 9.36], [6.49, 10.33, 7.61], [4.05, 3.8, 7.73], [9.83, 3.75, 9.78], [10.38, 4.17, 3.28], [9.73, 6.36, 2.16], [0.88, 2.46, 4.88], [1.74, 4.99, 4.85], [2.35, 0.65, 9.75], [5.6, 2.04, 0.43], [7.46, 1.96, 8.91], [3.19, 4.92, 2.41], [4.15, 10.46, 2.45], [8.37, 3.15, 1.48], [10.02, 8.93, 10.24], [6.35, 4.32, 9.09], [10.27, 7.0, 8.02], [5.32, 1.91, 3.36], [3.46, 9.25, 7.79], [7.67, 6.43, 7.81], [5.03, 5.18, 0.38], [8.11, 5.43, 0.12], [9.31, 1.44, 6.69], [6.1, 4.43, 6.34], [7.41, 9.39, 9.89], [3.18, 2.93, 10.27], [7.66, 6.74, 4.78], [3.72, 3.21, 4.74], [9.79, 0.8, 2.2], [2.88, 1.12, 6.41], [7.92, 3.82, 4.57], [9.39, 8.85, 1.98], [7.82, 1.11, 4.07], [1.57, 7.19, 2.57], [6.34, 7.55, 2.51], [10.17, 8.01, 4.28], [8.49, 9.02, 6.93], [6.3, 1.75, 6.08]]}}, "density": {"method": "The volume that VASP's r²SCAN+rVV10 gave after the learned potential's quench.", "known_error": "It was 4% from the measured density (root mean square) in 45 oxide glasses and dense films.", "g_per_cm3": 8.62}, "thermal_conductivity": {"method": "Calculated by the harmonic theory of Allen and Feldman, in r²SCAN+rVV10 without spin, by our plane-wave PAW DFT code. That relaxed the cell's atoms again at its volume, to 0.003 eV/Å, and found its force constants by perturbation theory, at 500 eV and Γ. They were interpolated to 4×4×4 wavevectors, with the long-ranged forces of the Born charges. A mode's diffusivity sums its couplings to the others by the heat flux, and we gave that sum's delta function a Gaussian's standard deviation of 1.1 meV, which is four spacings of the lower half of the modes. The modes have Bose–Einstein statistics, and the structure is frozen at every temperature. Anharmonicity, the long free paths of sound waves, any electrons' heat and a film's interfaces are left out.", "known_error": "It usually reads low, and it failed its check on films. For about 55 bulk oxide glasses at room temperature, it gave a median 0.8 of the measured value, and 0.65 to 1.1 for eight in ten. About a quarter of those were measured as diffusivities, which we multiplied by our own heat capacities. For 19 oxide and nitride films the median was 0.8 too, but that range was 0.5 to 1.6, and it predicted the changes between one laboratory's films no better than assuming none. In–Zn and In–Ga–Zn oxides read 0.45 to 0.75, and no oxide of Hf or Zr could be checked. Other temperatures are nearly unchecked, and the cold values can be much lower still, as Si₃N₄'s was at 100 K.", "at_300_k_w_per_m_k": 0.84, "along_x_y_and_z_at_300_k_w_per_m_k": [0.87, 0.829, 0.823], "by_temperature_w_per_m_k": {"100 K": 0.406, "150 K": 0.567, "200 K": 0.689, "250 K": 0.777, "300 K": 0.84, "400 K": 0.919, "500 K": 0.962, "600 K": 0.988}}, "dielectric_response": {"method": "Perturbation theory in r²SCAN+rVV10 by our DFT code, on a shifted 2×2×2 mesh, with the ions' part from the harmonic modes at Γ. One soft mode can dominate that part in a cell.", "known_error": "These weren't themselves checked against measurements. In 356 oxide cells both constants were a median 2% above those of a method in VASP, whose static constant erred by about 25% against measured oxides. That one was 1.6 to 1.8 times too high for five of nine films with much La or Zr, and only 0.4 to 0.6 of the four highest measured constants, those of Nb₂O₅, SrTa₂O₆, LaLuO₃ and a bismuth borate.", "electronic_dielectric_constant": 4.17, "static_dielectric_constant": 19.7, "mean_born_charges_e": {"Hf": 4.86, "Mg": 2.22, "O": -2.41}}, "notes_on_the_results": {"remarks": ["2 of the 6 melts showed Bragg peaks at first, and ended amorphous only when cooled again, faster."]}, "run_times": ["r²SCAN+rVV10 relaxation, perturbation theory with a field and Allen–Feldman sums in our DFT code (100 atoms): 751 s on 16 vCPUs (AMD EPYC)."]}